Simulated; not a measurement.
{"formula": "Sb4Se3S3", "space_group": "Pmc2_1", "property": "Seebeck coefficient against doping and temperature", "of": {"carriers": "holes"}, "method": {"name": "Boltzmann equation at a constant relaxation time, on r²SCAN's bands with spin–orbit coupling and without rVV10", "program": "The DFT code and BoltzTraP2 26.3.1", "known_error": "In our only tests with gaps over 1 eV in r²SCAN, on three oxides and TiCoSb, whose gaps reach 2.2 eV, it fell short of all 14 measured coefficients, typically by a third. Our checks add no k-points between the lines that a note describes, so a value can occasionally be off by several times what they show, above all where many bands cross near an edge, as in a supercell."}, "notes": ["Each mass is that of one parabolic band with as many holes and the same conductivity or Seebeck coefficient. Those are of the holes alone, and count the undoped crystal's own among them.", "While one sign of carrier conducts, the coefficient depends on how the relaxation time changes with energy, and not on its length. The second set of values has scattering in proportion to the density of states, which in doped crystals missed measurements by more, nearly always falling short, and sometimes had the wrong sign.", "The highest power factor is sought among the dopings of 10¹⁷ to 10²¹ per cm³ that give the coefficient the carriers' own sign, and leave the Fermi level within 0.5 eV of the gap.", "Doping only moves the Fermi level in the static crystal's bands, which is crude at 10²¹ per cm³. Phonon drag and polarons are left out, and whether the crystal can be so doped or so heated isn't calculated.", "The remaining notes are on the crystal's structure and ground state.", "Without spin–orbit coupling, a narrow gap in r²SCAN+rVV10 of a compound of Sb, Te, Hg or Tl can be too wide as well as too narrow."], "caution": "Some of these results are doubtful; see the notes after them.", "values": {"net_doping_per_cm3": [1e+18, 1e+19, 1e+20, 1e+21], "seebeck_coefficient_microvolt_per_K": {"300 K": [606, 408, 214, 52], "600 K": [680, 482, 285, 106], "900 K": [479, 530, 336, 154]}, "seebeck_coefficient_with_scattering_by_density_of_states_microvolt_per_K": {"300 K": [580, 383, 191, 23], "600 K": [643, 445, 247, 57], "900 K": [112, 474, 286, 95]}, "seebeck_coefficient_by_axis_microvolt_per_K": {"a": {"300 K": [629, 430, 234, 66], "600 K": [700, 502, 305, 120], "900 K": [361, 544, 352, 164]}, "b": {"300 K": [593, 395, 201, 35], "600 K": [662, 463, 266, 86], "900 K": [609, 512, 316, 135]}, "c": {"300 K": [595, 397, 202, 50], "600 K": [676, 478, 282, 128], "900 K": [658, 550, 355, 187]}}, "conductivity_over_relaxation_time_1e18_per_ohm_m_s": {"300 K": [0.021, 0.21, 2.0, 16], "600 K": [0.018, 0.18, 1.7, 14], "900 K": [0.019, 0.15, 1.5, 12]}, "conductivity_over_relaxation_time_by_axis_1e18_per_ohm_m_s": {"a": {"300 K": [0.024, 0.24, 2.4, 25], "600 K": [0.024, 0.24, 2.4, 22], "900 K": [0.03, 0.22, 2.2, 20]}, "b": {"300 K": [0.035, 0.35, 3.3, 21], "600 K": [0.026, 0.26, 2.5, 18], "900 K": [0.022, 0.2, 1.9, 15]}, "c": {"300 K": [0.0047, 0.047, 0.45, 2.8], "600 K": [0.0037, 0.037, 0.36, 2.8], "900 K": [0.0035, 0.032, 0.31, 2.8]}}, "undoped_seebeck_coefficient_microvolt_per_K": {"600 K": -536, "900 K": -376}, "undoped_seebeck_coefficient_with_scattering_by_density_of_states_microvolt_per_K": {"600 K": -834, "900 K": -580}, "undoped_seebeck_coefficient_by_axis_microvolt_per_K": {"a": {"600 K": -741, "900 K": -501}, "b": {"600 K": 3, "900 K": -25}, "c": {"600 K": 124, "900 K": null}}, "undoped_conductivity_over_relaxation_time_1e18_per_ohm_m_s": {"600 K": 0.00028, "900 K": 0.016}, "undoped_conductivity_over_relaxation_time_by_axis_1e18_per_ohm_m_s": {"a": {"600 K": 0.0006, "900 K": 0.036}, "b": {"600 K": 0.0002, "900 K": 0.011}, "c": {"600 K": 2.5e-05, "900 K": 0.0016}}, "undoped_carriers_of_each_sign_per_cm3": {"600 K": 3700000000000000.0, "900 K": 2.5e+17}, "fermi_level_below_the_valence_band_top_eV": {"300 K": [-0.12, -0.06, 0.0, 0.13], "600 K": [-0.3, -0.18, -0.05, 0.12], "900 K": [-0.49, -0.32, -0.13, 0.08]}, "conductivity_mass_in_electron_masses": {"300 K": [1.3, 1.3, 1.4, 1.7], "600 K": [1.6, 1.6, 1.6, 2.0], "900 K": [1.9, 1.9, 1.9, 2.3]}, "seebeck_mass_in_electron_masses": {"300 K": [2.4, 2.4, 2.3, 1.7], "600 K": [2.1, 2.1, 2.1, 1.9], "900 K": [2.1, 2.1, 2.1, 2.1]}, "highest_power_factor_over_relaxation_time_1e10_W_per_m_K2_s": {"300 K": 10, "600 K": 19, "900 K": 30}, "doping_at_that_power_factor_per_cm3": {"300 K": 2e+20, "600 K": 4e+20, "900 K": 9e+20}, "seebeck_coefficient_at_that_power_factor_microvolt_per_K": {"300 K": 162, "600 K": 172, "900 K": 162}, "gap_of_these_bands_eV": 1.1}, "structure": {"cell": {"a": 3.913, "b": 11.407, "c": 11.611}, "sites": [["Sb", "2a", 0, 0.0885, 0], ["Sb", "2a", 0, 0.2937, 0.3222], ["Sb", "2b", 0.5, 0.2098, 0.6225], ["Sb", "2b", 0.5, 0.4212, 0.9395], ["Se", "2a", 0, 0.049, 0.6869], ["Se", "2a", 0, 0.3815, 0.5285], ["Se", "2b", 0.5, 0.1233, 0.4152], ["S", "2a", 0, 0.3099, 0.8472], ["S", "2b", 0.5, 0.1968, 0.0932], ["S", "2b", 0.5, 0.4454, 0.2651]], "relaxed_in": "r²SCAN+rVV10", "starting_structure": "a calculated one from the Materials Project"}, "ground_state": {"method": "r²SCAN+rVV10", "program": "dft", "energy_above_hull_meV_per_atom": 7, "magnetic_order": "none"}, "notes_on_the_results": {"notes": ["The undoped crystal's own electrons and holes change the coefficient by 10 μV/K or more up to 10¹⁸ per cm³ at 900 K, and the second set's often at heavier doping and lower temperature too. Those values hang on the gap, and on giving electrons and holes the same relaxation time. r²SCAN usually makes a gap too narrow. HSE06 gives these bands a gap of 1.40 eV.", "The bands have a gap of 1.10 eV, against a gap of 1.18 eV without spin–orbit coupling.", "Within 0.3 eV of their top, the valence bands have maxima at a point near k = (0, 0.14, 0.33) (2 valleys), at the zone-boundary point k = (0, 0, 0.5) (one valley, 0.03 eV lower), at a point near k = (0.05, 0, 0.28) (4 valleys, in one spin–orbit branch, 0.18 eV lower), at a point near k = (0.05, 0, 0.28) (one valley, in one spin–orbit branch, 0.20 eV lower) and further off at other points. Here k is in the reciprocal axes of the conventional cell. Valleys with a barrier of under 15 meV between them count as one. Where the coupling parts the spins, a valley that is named for a point may lie beside it. Where two bands cross, the interpolation can make the crossing look like a valley.", "The sums count the calculated bands' states within 1.2 eV of the band edges, with BoltzTraP2's limit on the Fermi function's argument (fd._FD_XMAX) set to 60. For the second set, our script finds the mean squared velocity at each energy in bins of 0.005 meV, on up to eight randomly shifted k-meshes.", "BoltzTraP2 interpolated the bands from 277 k-points that symmetry leaves distinct, and misses further points near the edges by about 2 meV. The crystal's lattice planes lie up to 11.6 Å apart, so each k-point near a band edge was put on a line of 12 across the zone, at right angles to those planes. As a check, the sums were repeated with lines of half as many, and with a Fourier series that is smoother from one line to the next, each time with other random shifts. That changes the given tables of Seebeck coefficients and conductivities by 3% or less, with a coefficient's size taken as at least 86 μV/K and at most 500. Any that it changes by over 5%, or doesn't give, is null, as is an axis's coefficient wherever its conductivity is. So is any mass or power factor that rests on one, or itself changes by over 10%, or whose best doping isn't settled.", "The undoped values hang on the gap, and the coefficient above all on the assumption that electrons and holes have the same relaxation time. At 600 K they hold only for a perfect crystal, since a real one's defects can outnumber so few carriers. At 300 K so few carriers cross the gap that they aren't given.", "The values without an axis are for grains of all orientations side by side. It can conduct under 5% as well along c as it does at best, so the coefficient there is of little use, and a few carriers of the other sign can set it."]}, "run_times": {"this_property": ["r²SCAN single point, 2 runs (20 atoms): 11 s (20 k-points) and 1.7 min (90 k-points) on 4 vCPUs.", "r²SCAN single point with band energies, 2 runs (20 atoms, 20 k-points): 28 s (bands at 51 k-points) and 37 s (bands at 60 k-points) on 16 vCPUs.", "r²SCAN single point with band energies (20 atoms, 20 k-points, bands at 13 k-points): 23 s on 4 vCPUs (AMD EPYC 9R45).", "r²SCAN+SOC single point with band energies, 4 runs (20 atoms, 20 k-points): from 61 s (bands at 24 k-points) to 8.6 min (bands at 120 k-points) on 16 vCPUs, summing to 15 min.", "BoltzTraP2, band interpolation and Boltzmann transport, 3 runs (20 atoms, 40 bands): from 16 s to 22 s (both of those: 277 irreducible k-points) on 4 vCPUs (AMD EPYC), summing to 57 s.", "BoltzTraP2, band interpolation and search for valleys (20 atoms, 40 bands, 163 irreducible k-points): 4 s on 4 vCPUs (AMD EPYC).", "Together these used 4.5 vCPU-hours."]}}